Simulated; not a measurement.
{"formula": "Ca4DyO(BO3)3", "space_group": "Cm", "property": "lattice thermal conductivity", "of": {"temperature_K": 300}, "method": {"name": "the phonons' Boltzmann equation with three-phonon, four-phonon and isotope scattering, and wave-like tunnelling between branches, on forces from r²SCAN", "program": "Our DFT code, and phono3py 4.13, with our own scripts for the force constants, the four-phonon rates and the isotopes' scattering", "known_error": "In our test of r²SCAN near 300 K on 7 crystals with such strongly damped phonons, it was typically a factor of 1.4 from the measured value, and mostly too low. Our first tests had four-phonon rates from the quartic constants alone. With this record's method, on r²SCAN's or r²SCAN+rVV10's forces from our DFT code, 68 crystals' conductivities near 300 K lay a median of 12% above their measured values, and missed them by a factor of 1.3 on average. Most of those have no molecular ion."}, "notes": ["The crystal is taken as perfectly ordered, and any mixing of its elements on one kind of site, as in a solid solution, would usually lower the conductivity, and greatly if their masses differ widely.", "The conductivity is a mean over directions, for the perfect lattice as it is at 0 K, whether or not that survives to this temperature.", "The force constants were fitted to the forces in 142 randomly displaced supercells, with Born charges found by perturbation theory in our DFT code with r²SCAN.", "The strongest bonds set the cubic forces' share, which says little of a loosely held atom.", "The carriers' medians are weighted by the heat that each mode carries, and that of the free path needn't be the product of the other two. These medians follow whichever modes still carry the heat, so more scattering can raise them.", "Branches are counted from the lowest at each wavevector.", "The phonons' mesh has 390 wavevectors, and a listed mode's share of the heat is that of all its equivalent wavevectors together. The modes nearest Γ also stand for the longer waves that the mesh misses, so their shares, and those of the lowest frequencies, depend on the mesh. The four-phonon rates are sampled at random, so the lifetime and share of a mode that is scattered mostly that way can be far off.", "Tunnelling between branches is in the conductivity, and is left out of the shares of the heat and of the medians.", "The 4f levels of Dy, which scatter phonons and hold heat in a real crystal, are left out.", "An element's sites are numbered in the order in which the structure lists them.", "Wavevectors q are in the reciprocal axes of the conventional cell.", "Our tests of these vibrations against measurement had no crystal with a partly filled 4f shell in the core.", "The remaining notes are on the crystal's structure and ground state.", "Dy is calculated as trivalent, with its 4f electrons held in the core, so their moment and levels are left out. Its PAW file is pslibrary's, regenerated with an added f projector that was set by agreement with VASP.", "The gap in r²SCAN is usually too narrow, but the 4f levels that are left out, above all Pr's and Tb's, can really lie inside a wide gap, and make the real one narrower still."], "caution": "Some of these results are doubtful; see the notes after them.", "values": {"conductivity_W_per_m_K": 1.7, "conductivity_by_axis_W_per_m_K": {"a": 1.5, "b": 1.5, "c": 2.1}, "isotopically_pure_conductivity_W_per_m_K": 1.8, "conductivity_in_100_nm_grains_W_per_m_K": 1.6, "conductivity_by_axis_within_one_100_nm_grain_W_per_m_K": {"a": 1.4, "b": 1.3, "c": 2.0}, "frequency_below_which_heat_is_carried_in_100_nm_grains_cm-1": {"50%": 90, "90%": 287}, "percent_of_heat_by_the_lowest_three_branches_in_100_nm_grains": 42, "lattice_thermal_diffusivity_mm2_per_s": 0.75, "isochoric_heat_capacity_MJ_per_m3_K": 2.31, "heat_carriers": {"median_free_path_nm": null, "median_speed_km_per_s": 2.6, "median_lifetime_ps": null, "percent_of_heat_capacity_that_carries_half_the_heat": null}, "frequency_below_which_heat_is_carried_cm-1": {"50%": 74, "90%": 268}, "percent_of_heat_by_frequency_cm-1": {"0 to 50": 33, "50 to 100": 27, "100 to 150": 11, "150 to 200": 11, "200 to 250": 6, "250 to 300": 3, "300 to 350": 2, "350 to 400": 2, "over 400": 5}, "percent_of_heat_by_branch": {"1": 13, "2": 25, "3": 9, "4": 12, "5": 4, "6": 3, "7 to 54": 33}, "modes_that_carry_the_most_heat": [{"branch": 2, "at": "q = (0, 0, 1/13)", "equivalent_wavevectors": 2, "frequency_cm-1": 27, "speed_km_per_s": 3.6, "lifetime_ps": null, "percent_of_heat": null}, {"branch": 1, "at": "q = (0, 1/3, 0)", "equivalent_wavevectors": 2, "frequency_cm-1": 18, "speed_km_per_s": 2.6, "lifetime_ps": null, "percent_of_heat": null}, {"branch": 2, "at": "q = (0, 1/3, 1/13)", "equivalent_wavevectors": 4, "frequency_cm-1": 37, "speed_km_per_s": 3.5, "lifetime_ps": null, "percent_of_heat": null}, {"branch": 4, "at": "q = (1/5, 0, 0)", "equivalent_wavevectors": 2, "frequency_cm-1": 58, "speed_km_per_s": 6.4, "lifetime_ps": null, "percent_of_heat": null}, {"branch": 3, "at": "q = (0, 1/3, 0)", "equivalent_wavevectors": 2, "frequency_cm-1": 46, "speed_km_per_s": 6.2, "lifetime_ps": null, "percent_of_heat": null}, {"branch": 2, "at": "q = (0, 1/3, 0)", "equivalent_wavevectors": 2, "frequency_cm-1": 28, "speed_km_per_s": 3.9, "lifetime_ps": null, "percent_of_heat": null}, {"branch": 2, "at": "q = (1/5, 1/3, −1/13)", "equivalent_wavevectors": 4, "frequency_cm-1": 45, "speed_km_per_s": 3.4, "lifetime_ps": null, "percent_of_heat": null}, {"branch": 4, "at": "q = (1/5, 0, −1/13)", "equivalent_wavevectors": 2, "frequency_cm-1": 64, "speed_km_per_s": 5.6, "lifetime_ps": null, "percent_of_heat": null}], "heat_capacity_weighted_anharmonic_linewidth_percent_of_frequency": 4.5, "cubic_forces_at_classical_thermal_displacements_percent_of_harmonic": 14, "four_phonon_percent_of_heat_carrying_phonons_scattering": 23, "tunnelling_percent_of_conductivity": 31}, "structure": {"cell": {"a": 8.057, "b": 15.962, "c": 3.525, "beta": 101.24}, "sites": [["Ca", "4b", 0, 0.112, 0], ["Ca", "4b", 0.1206, 0.317, 0.3254], ["Dy", "2a", 0.3612, 0, 0.6748], ["B", "2a", 0.7315, 0, 0.372], ["B", "4b", 0.3085, 0.1937, 0.754], ["O", "2a", 0.1896, 0, 0.0958], ["O", "2a", 0.557, 0, 0.2755], ["O", "4b", 0.1498, 0.1727, 0.5572], ["O", "4b", 0.318, 0.4253, 0.4201], ["O", "4b", 0.3304, 0.2681, 0.9526], ["O", "4b", 0.4445, 0.1407, 0.7485]], "relaxed_in": "r²SCAN", "starting_structure": "a calculated one from the Open Quantum Materials Database"}, "ground_state": {"method": "r²SCAN", "program": "our DFT code", "energy_above_hull_meV_per_atom": 3, "magnetic_order_without_4f_moments": "none"}, "notes_on_the_results": {"notes": ["The isotopes' scattering is by Tamura's formula, with each atom's density of modes from our own sum over 18,518 wavevectors, in place of phono3py's widths.", "The four-phonon rates are our own sum of the golden rule. Beside the quartic constants, their amplitude has the cubic ones in second order, which cancel much of the quartic term where stiff bonds swing.", "Resonances, which the three-phonon rates already count, are subtracted from the four-phonon ones, and a rate that then falls below zero is set to zero.", "The conductivity along b may not be converged, since the mesh of phonons has no more wavevectors along b than the coarser one that checks it.", "The value along a is rough, since in the relaxation-time approximation it changes by 21% between a coarser mesh of phonons and this one.", "In a piezoelectric crystal single modes' lifetimes are sensitive to the dynamical quadrupoles, which are left out. So the listed modes have no lifetimes or shares of the heat, and only the speed is given for the carriers.", "The conductivity would be 28% higher without four-phonon scattering, and 1% lower in the relaxation-time approximation.", "Our own correction for the longest sound waves, which phono3py's mesh samples poorly, gives 10% of the conductivity.", "The grains' walls are taken to scatter every phonon. The conductivity in grains includes 0.54 W/(m K) of tunnelling, which was calculated again with the walls' scattering added to the modes' widths. The values by axis within one grain include tunnelling.", "Tunnelling isn't calculated again for the mean values without four-phonon scattering and with one isotope of each element, but is held at 0.54 W/(m K).", "By the fitted force constants, the lowest optical mode at Γ is 57 cm⁻¹, with 47% of its kinetic energy on O (17% on O3 and 13% on O5), 30% on Ca (21% on Ca2) and 22% on Dy; and the lowest mode of the waves that double the cell, at q = (1/2, 1/2, 0), is 46 cm⁻¹, with 44% of its kinetic energy on Dy, 37% on O (11% on O5 and 10% on O2) and 18% on Ca (12% on Ca2). A mode can be low because its atoms are heavy, so these shares needn't show which atom is held most loosely.", "At 300 K its phonons are strongly damped. Heat then also shifts their frequencies, which is left out, and can change the value by a third or more.", "A separate calculation of its harmonic spectrum, by frozen waves, found no imaginary mode at its own wavevectors."]}, "run_times": {"this_property": ["Drawing of randomly displaced supercells: 2 s on 4 vCPUs (AMD EPYC).", "Our DFT code, r²SCAN single point, 110 runs: from 7 s (54 atoms, 2×2×2 k-mesh) to 27 s (90 atoms, 2×2×2 k-mesh) on 16 vCPUs, summing to 21 min.", "Our DFT code, r²SCAN single point, 36 runs: from 12 s (54 atoms, 4 k-points) to 29 s (72 atoms, 4 k-points) on 4 vCPUs (AMD EPYC), summing to 14 min.", "Our DFT code, r²SCAN DFPT permittivity and Born charges with their ground state (18 atoms, 48 k-points): 70 s on 16 vCPUs (AMD EPYC).", "phono3py and our own script, phonon Boltzmann transport with three-phonon scattering and randomly sampled four-phonon processes, after a fit of force constants to given forces (18 atoms, 390 three-phonon q-points): 15 min on 16 vCPUs (AMD EPYC).", "Together these used 11 vCPU-hours."]}}